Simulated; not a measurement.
{"formula": "Ca2Ge2Bi", "space_group": "P4/mbm", "property": "optical response and colour of a metal", "method": {"name": "r²SCAN+rVV10", "program": "dft", "known_error": "In our tests on 21 metals, its reflectance near 633 nm missed the measured one by 4 percentage points in the median, but by 19 to 28 in copper, TiN and AuAl₂, and in an earlier test by 38 in VN."}, "notes": ["The spectrum is that of independent particles, without local fields or spin–orbit coupling. The free electrons' damping isn't calculated, but taken as 0.1 eV. The transitions between bands are smeared by 0.1 eV, and their lifetimes, which would smooth peaks and dips, are left out.", "A reflectance is a flat surface's at normal incidence, and the colour is that of its mirror reflection in daylight. They and ε are means over polarisations. The film is free-standing and has that mean ε, and the sunlight is AM1.5G. The sphere is far smaller than the wavelength, and a value for a range is a mean over photon energy.", "The lowest plasmon is taken as the first energy at which ε₁ rises through zero with an ε₂ under 2, or under 5 if that zero is sharp. The strongest peak of energy loss can lie far higher. Over 8 eV ε₁ often grazes zero, so the plasmon can be many eV wide, and another zero could have counted. Its energy hasn't been tested against measurement."], "values": {"unscreened_plasma_energy_of_free_electrons_eV": 3.84, "least_unscreened_plasma_energy_over_polarisations_eV": 3.57, "polarisation_of_plasmon_and_onset": "along c", "lowest_plasmon_eV": 14.3, "interband_onset_eV": null, "reflectance_percent": {"450 nm": 52, "550 nm": 56, "633 nm": 50, "650 nm": 50}, "permittivity_at_633_nm": {"ε1": -1.1, "ε2": 26}, "interband_ε2": {"0.5 eV": 27, "0.75 eV": 16, "1 eV": 17, "1.25 eV": 22, "1.5 eV": 28, "2 eV": 25, "3 eV": 11, "5 eV": 6.1}, "plasmonic_quality_−ε1/ε2_at_633_nm": 0.04, "colour_CIELAB": {"L*": 79, "a*": -7, "b*": 2, "C*": 7}, "sunlight_absorbed_by_an_opaque_piece_percent": 45, "daylight_through_a_10_nm_film_percent": 19, "width_of_hyperbolic_range_eV": 0.0, "absorption_of_a_small_sphere_in_water_um2_per_um3": {"400 to 700 nm": 12, "700 to 1350 nm": 8.5}, "mean_interband_ε2_from_800_to_2500_nm": 20}, "structure": {"cell": {"a": 7.62, "c": 4.37}, "sites": [["Ca", "4g", 0.1778, 0.6778, 0], ["Ge", "4h", 0.3853, 0.8853, 0.5], ["Bi", "2b", 0, 0, 0.5]], "relaxed_in": "r²SCAN+rVV10", "starting_structure": "a calculated one from the Alexandria database"}, "ground_state": {"method": "r²SCAN+rVV10", "program": "dft", "energy_above_hull_meV_per_atom": 50, "magnetic_order": "none"}, "notes_on_the_results": {"notes": ["The free electrons' plasma energy is 3.84 eV (3.6 across c and 4.3 along c). The plasmon is given for light polarised along c, where the crystal conducts best. That polarisation's ε₁ first rises through zero at 1.45 eV, but with an ε₂ of 2.5 that is too damped to count as a plasmon. With such a loss a zero counts only if its width is under a fifth of its energy, and this one's width is 0.31 eV. The lowest zero that is sharp, or has little loss, is the plasmon at 14.30 eV.", "Up to 8 eV, the mean ε₂ of the transitions between bands has a local peak of 30 at 1.7 eV. For light polarised along c, the ε₂ of the transitions between bands is already over 1 at 0.3 eV, the lowest energy that is looked at, so no onset is given. A clear window, in which it stays under 1 just above the plasmon, is looked for only where the plasmon lies under 5 eV.", "At 633 nm, by axis, ε is −4.7 + 37i across c and 5.9 + 2.8i along c. Depending on the polarisation, it reflects 65% across c and 20% along c, a contrast of 45 points.", "Between 0.5 and 5 eV, a small sphere of it in water absorbs with its most prominent peak at 1.27 eV, where its cross-section for each volume is 18 μm² per μm³ and ε is −3.3 + 2.8i for the polarisation that absorbs most. By 5 eV that cross-section has risen further, to 92. The sphere's plasmon needs ε₁ near −3.5 and a small ε₂.", "From 1.80 eV to 5.87 eV, ε₁ is negative for one polarisation and positive for another, and that is the widest of several such stretches. But to count as hyperbolic it has to be larger in size than ε₂ in both, and no such range is 0.05 eV wide. Within that stretch it comes nearest at 2.57 eV, where ε is −14 + 17i across c and 4.3 + 5.1i along c."]}, "run_times": {"this_property": ["r²SCAN+rVV10 single point with independent-particle optics (10 atoms, 224 k-points, 112-point k-mesh for the optics, 155 bands, k·p interpolation between the k-points): 80 s on 4 vCPUs (Intel Xeon)."]}}